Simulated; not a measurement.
{"title": "On bare rutile TiO₂(110), NbCl₅ converts the oxide: one Ti atom leaves with Cl ligands, and the rest of the reagent stays", "sort": "conversion", "process": "A model of a step in thermal atomic layer etching. Materials and reagents are varied systematically, so this pair needn't be a known or workable etch.", "surface": "bare rutile TiO₂(110). The reacting atom is one of the top Ti atoms, chosen for its low coordination. It starts with 5 O as neighbours.", "notation": "Each energy is that of its equation's right side less the left, so it's negative where energy is released. What isn't in square brackets is a gas.", "series": [{"series": "On oxides, NbCl₅ converts the oxide: a metal atom leaves with Cl ligands, and the rest of the reagent stays", "what_changes": "the surface", "here": "bare rutile TiO₂(110)"}, {"series": "On the (110) face of a rutile dioxide, NbCl₅ converts the oxide: a metal atom leaves with Cl ligands, and the rest of the reagent stays", "what_changes": "the compound", "here": "TiO₂"}, {"series": "On bare rutile TiO₂(110), a reagent converts the oxide: one Ti atom leaves with Cl ligands, and the rest of the reagent stays", "what_changes": "the reagent", "here": "NbCl₅"}], "method": {"slab": "The slab was cut from the bulk crystal, with 3 trilayers, of which the lowest is held. Its back has split water, which stands in for the crystal below. For this record DFT relaxed all but the 54 held atoms of the slab's 126 (Ti₃₆H₁₂O₇₈), in a periodic cell of 10.97 by 10.97 Å at 72° (1.15 nm²) that is 30 Å high.", "dft": "Plane-wave PAW DFT in our DFT code, with a cutoff of 570 eV (around which the plane waves fade out), the Γ point alone, Gaussian smearing of 0.02 eV and a dipole correction. Each gas is one molecule in a box, at the same cutoff. Structures were converged on r²SCAN+rVV10's own forces, to 0.03 eV/Å unless a doubt says otherwise, by our optimiser, in which a learned potential only chooses the next point. Each energy is then a single point with a search for lower electronic states, magnetic ones included. The values in HSE06-D3(BJ), rev-vdW-DF2, RPBE and ωB97M-V are such single points on r²SCAN+rVV10's structures, and not those methods' own minima or saddles. RPBE has no dispersion term, so can put a state that dispersion binds, as it does a large adsorbed molecule, far too high.", "search": "Each changed surface was searched with the potential PET-MAD-S 1.6, learned from r²SCAN without spin, with D3(BJ) added, in 432 relaxations from random starts, short hot dynamics, ligands placed anew and hops of anions. Only forms in which every ligand is whole and bonded to some metal atom or the new centre, and no other metal atom has moved by over 1.6 Å, were counted. Those counts include a deeper search, from new starts and with more moves of anions, for the surface with 1 Nb in place of its Ti atom, and 1 Cl adsorbed. Molecules' shapes and spins were searched with the learned potential OrbMol-v2. DFT relaxed the lowest one or few of each, and its own lowest is given. A lower form may exist."}, "known_errors": ["This sort of step hasn't been checked against measurements on surfaces.", "A search with twice the effort and another seed led DFT to a form of one of the changed surfaces over 0.1 eV lower in 11 of 46 repeated cases (by up to 1.33 eV). Those repeats were made without any deeper search. On halides, slabs with 1.5 to 2.1 times the atoms changed 12 cases' energies by 0.076 eV on average (2.1% of their mean size), and by at most 0.22. VASP, on the same structures and where it found the same total moments, changed 26 cases' energies by 0.035 eV on average (1.3% of their mean size), and by at most 0.18. A finer k-mesh changed 24 cases' energies by 0.007 eV on average (0.2% of their mean size), and by at most 0.08.", "With two or more ligands on the atom, one search alone can miss a far lower form. ", "Molecules and crystals passed our check of the changes between like cases, against measured or tabulated enthalpies, which include the vibrations that these energies lack. r²SCAN+rVV10's mean errors, with their shares of the enthalpies' mean size, were 0.17 eV (5%) for 19 sublimations of halides, 0.10 eV (9%) for 13 gaseous dimers and adducts, 0.31 eV (33%) for 9 gas reactions that each exchange two to four F for Cl (half of it from InF₃ alone) and 0.33 eV (35%) for 4 reactions that form gaseous acetylacetonates. In the first two groups its values mostly lie above the enthalpies. On r²SCAN+rVV10's structures the four shares were 4, 8, 50 and 52% in HSE06-D3(BJ); 11, 10, 39 and 46% in rev-vdW-DF2; 43, 42, 41 and 53% in RPBE; 4, 5, 35 and 24% in ωB97M-V.", "Energies are electronic ones, extrapolated to no smearing, with no zero-point, thermal or entropy terms and no spin–orbit coupling. They hold for this slab and coverage, and the slab's size wasn't varied for this case.", "These are differences between minima. No barrier was calculated, nor any decomposition of the ligands, and each gas is the one written molecule, though some would condense or form larger ones.", "A conversion counts from the free reagent and the bare surface, so it includes the binding of all that stays. The merely adsorbed reagent may lie far lower, so a negative value doesn't show that the oxide is etched."], "doubts": ["Some of these results are doubtful; see the notes after them."], "values": [{"quantity": "energy of the conversion", "definition": "[the starting surface] + NbCl₅ → [the surface with 1 Nb in place of its Ti atom, and 1 Cl adsorbed] + TiCl₄", "eV": {"r²SCAN+rVV10": -0.79, "HSE06-D3(BJ)": -0.88, "rev-vdW-DF2": -0.71, "RPBE": -0.36, "ωB97M-V": -0.93}, "agreement": "The 4 methods with dispersion agree on the sign, and span 0.22 eV, or 28% of r²SCAN+rVV10's value. RPBE, without dispersion, has the same sign as r²SCAN+rVV10."}], "states": {"about": "All of these are r²SCAN+rVV10's, unless a key names another method. An atom's number is its place in the cell, and a bonded neighbour is any atom within about 1.3 times the sum of the covalent radii. A slab's gap and edges are those of the whole thin slab at its k-points, surface states and underside included, so they aren't the material's own. Where a molecule has no bound empty level, its LUMO is a state of its box. The dipole is the whole cell's, and is positive where its positive end is on top. Numbers differ from state to state. Positions are those of the reacting atom, its ligands and their bonded neighbours, or of the atoms around a vacancy, with the vacuum along +z.", "each": [{"state": "the starting surface", "formula": "Ti₃₆H₁₂O₇₈", "bonded_neighbours_Å": {"Ti98": "O86 1.79, O110 1.94, O109 1.94, O119 1.94, O118 1.94"}, "bonds_that_tie_it_to_the_surface_Å": {"Ti98": [1.79, 1.94, 1.94, 1.94, 1.94]}, "bader_charges_e": {"Ti98": 2.33}, "gap_eV": {"r²SCAN+rVV10": 2.27, "HSE06-D3(BJ)": 3.43}, "band_edges_from_the_vacuum_eV": {"r²SCAN+rVV10": {"highest_filled": -7.53, "lowest_empty": -5.26}, "HSE06-D3(BJ)": {"highest_filled": -8.27, "lowest_empty": -4.84}}, "dipole_e_Å": -0.52, "positions_Å": "O86 2.40 1.74 12.84; Ti98 2.40 1.73 14.64; O109 0.49 1.84 14.97; O110 2.87 3.58 14.97; O118 1.93 -0.13 14.95; O119 4.31 1.62 14.95"}, {"state": "NbCl₅", "formula": "NbCl₅", "bonded_neighbours_Å": {"Nb1": "Cl6 2.27, Cl4 2.27, Cl5 2.27, Cl2 2.32, Cl3 2.32"}, "bader_charges_e": {"Nb1": 2.41, "Cl6": -0.47}}, {"state": "the surface with 1 Nb in place of its Ti atom, and 1 Cl adsorbed", "formula": "NbTi₃₅H₁₂O₇₈Cl", "other_starts_relaxed_by_dft_lie_higher_by_eV": [0.08, 0.35, 0.36], "bonded_neighbours_Å": {"Nb126": "O118 1.93, O117 1.93, O109 2.01, O108 2.01, O86 2.21, Cl127 2.29"}, "bonds_that_tie_it_to_the_surface_Å": {"Nb126": [1.93, 1.93, 2.01, 2.01, 2.21]}, "ligands'_bonds_to_metal_atoms_Å": ["Cl: Cl127–Nb126 2.29"], "bader_charges_e": {"Nb126": 2.82, "Cl127": -0.5}, "gap_eV": {"r²SCAN+rVV10": 2.27, "HSE06-D3(BJ)": 3.43}, "band_edges_from_the_vacuum_eV": {"r²SCAN+rVV10": {"highest_filled": -7.63, "lowest_empty": -5.36}, "HSE06-D3(BJ)": {"highest_filled": -8.38, "lowest_empty": -4.94}}, "dipole_e_Å": -0.58, "positions_Å": "O86 2.41 1.71 12.89; O108 0.48 1.84 14.92; O109 2.88 3.60 14.92; O117 1.88 -0.19 14.88; O118 4.39 1.64 14.88; Nb126 2.47 1.64 15.10; Cl127 2.44 1.68 17.39"}, {"state": "TiCl₄", "formula": "TiCl₄", "bonded_neighbours_Å": {"Ti1": "Cl3 2.17, Cl4 2.17, Cl5 2.17, Cl2 2.17"}, "bader_charges_e": {"Ti1": 2.03, "Cl2": -0.51, "Cl3": -0.51, "Cl4": -0.51, "Cl5": -0.51}, "homo_lumo_gap_eV": {"r²SCAN+rVV10": 4.08, "HSE06-D3(BJ)": 5.12}, "positions_Å": "Ti1 8.07 8.01 7.99; Cl2 9.58 6.68 7.18; Cl3 6.42 6.84 8.79; Cl4 8.94 9.21 9.58; Cl5 7.33 9.32 6.42"}]}, "notes_on_the_results": {"doubts": ["Binding on this face swings with the number of layers. On the bare slab, split water is bound about 0.1 eV (8%) more strongly than the mean for six and seven layers, and NH₃ within 2% of it. The slab's highest filled level lies in its lower half, about 0.3 eV inside the upper half's gap."]}, "run_times": ["r²SCAN+rVV10 relaxation in our DFT code, with the learned potential PET-MAD choosing the steps, 5 runs (126 to 127 atoms): 56 to 666 s each on 16 vCPUs (AMD EPYC, Intel Xeon).", "r²SCAN+rVV10 single point in our DFT code, with a search for lower electronic states, 5 runs (126 to 127 atoms): 87 to 330 s each on 16 vCPUs (AMD EPYC, Intel Xeon).", "search for low forms with the learned potential PET-MAD and D3(BJ), 4 runs (127 to 129 atoms): 1,133 to 6,318 s each on 16 vCPUs (AMD EPYC, Intel Xeon).", "search for low forms with the learned potential PET-MAD and D3(BJ) (126 atoms): 2,694 s on 32 vCPUs (AMD EPYC).", "rev-vdW-DF2 single point in our DFT code, with a search for lower electronic states, 2 runs (126 to 127 atoms): 41 to 44 s each on 16 vCPUs (AMD EPYC).", "RPBE single point in our DFT code, with a search for lower electronic states, 2 runs (126 to 127 atoms): 26 to 91 s each on 16 vCPUs (AMD EPYC, Intel Xeon).", "HSE06-D3(BJ) single point in our DFT code, with a search for lower electronic states (126 atoms): 19 s on one H200.", "ωB97M-V single point in our DFT code, with a search for lower electronic states, 2 runs (126 to 127 atoms): 35 to 37 s each on one H100.", "search for a molecule's low forms with the learned potential OrbMol-v2, 2 runs (5 to 6 atoms): 16 to 24 s each on 8 vCPUs (AMD EPYC).", "r²SCAN+rVV10 relaxation of a molecule in our DFT code, with the learned potential OrbMol-v2 choosing the steps, 2 runs (5 to 6 atoms): 15 to 29 s each on 16 vCPUs (AMD EPYC).", "r²SCAN+rVV10 single point of a molecule in our DFT code, with a search for lower electronic states, 2 runs (5 to 6 atoms): 44 to 67 s each on 8 vCPUs (AMD EPYC).", "rev-vdW-DF2 single point of a molecule in our DFT code, with a search for lower electronic states, 2 runs (5 to 6 atoms): 27 to 49 s each on 8 vCPUs (AMD EPYC).", "RPBE single point of a molecule in our DFT code, with a search for lower electronic states, 2 runs (5 to 6 atoms): 11 to 21 s each on 8 vCPUs (AMD EPYC).", "HSE06-D3(BJ) single point of a molecule in our DFT code, with a search for lower electronic states (6 atoms): 12 s on one H200.", "ωB97M-V single point of a molecule in our DFT code, with a search for lower electronic states, 2 runs (5 to 6 atoms): 16 to 22 s each on one H200.", "HSE06-D3(BJ) single point in our DFT code, with a search for lower electronic states (127 atoms): 23 s on one H100.", "HSE06-D3(BJ) single point of a molecule in our DFT code, with a search for lower electronic states (5 atoms): 10 s on one H100."]}